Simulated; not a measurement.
{"formula": "MnMoO4", "space_group": "P2/c", "property": "the electronic and static permittivities, Born charges and optical vibrations at Γ", "method": {"name": "the dielectric response, starting from the crystal as relaxed in HSE06+D3", "program": "our DFT code", "run_in": "HSE06+D3", "as_run": ["Our DFT code calculated the response to a field and the vibrations at Γ by perturbation theory in HSE06+D3, for the relaxed crystal, in its magnetic order. The force constants come from a coarser k-mesh than usual, on which soft polar vibrations come out too soft."], "by_quantity": ["birefringence: HSE06+D3, of the electrons alone, at long wavelengths; in size", "refractive index: HSE06+D3, of the electrons alone, at long wavelengths"], "in_general": "Perturbation theory gives the electronic permittivity and, except in most magnets, the Born charges. Where it can't take the ground state's functional, another stands in. Harmonic vibrations give the ions' part. Against measurements, r²SCAN's electronic permittivity was typically 5% off (HSE06's 2%), at worst 31% high or 66% low, and the top frequency 3%. Across 120 crystals, r²SCAN's static permittivity was typically 4% off below 20, and 21% above. Our DFT code gives the electrons' response and force constants. A repeat uses VASP. Our own scripts take slopes where runs give only forces or Berry phases, impose symmetry and sum rules, find the modes, and apply Gonze and Lee's formulas.", "caveats": ["This is the dense wolframite form. The usual form is in C2/m, and is calculated apart."]}, "notes": ["Our DFT code calculated the response to a field and the vibrations at Γ by perturbation theory in HSE06+D3, for the relaxed crystal, in its magnetic order. The force constants come from a coarser k-mesh than usual, on which soft polar vibrations come out too soft."], "caution": "Some of these results are doubtful; see the notes after them.", "values": {"electronic_permittivity": 5.45, "static_permittivity": 16.5, "refractive_index": 2.334, "birefringence": 0.216, "lowest_optical_vibration_at_Γ_in_cm⁻¹": 102, "highest_vibration_at_Γ_without_the_longitudinal_shift_in_cm⁻¹": 886, "highest_vibration_at_Γ_with_the_longitudinal_shift_in_cm⁻¹": 919}, "structure": {"cell": {"a": 4.766, "b": 5.712, "c": 4.905, "beta": 90.6}, "sites": [["Mn", "2e", 0, 0.1894, 0.25], ["Mo", "2f", 0.5, 0.6871, 0.25], ["O", "4g", 0.2497, 0.1239, 0.6019], ["O", "4g", 0.287, 0.398, 0.0527]], "relaxed_in": "HSE06+D3", "starting_structure": "a calculated one from the Materials Project"}, "notes_on_the_results": {"notes": ["Electronic permittivity ε∞, with the ions held: 4.89 along b, and from 5.57 to 5.89 in the plane of a and c, with a mean of 5.45. Well below the gap and above the vibrations, the mean gives a refractive index of 2.334, and the birefringence is 0.216.", "Born charges in e, as means over directions: Mn +2.80 (principal values +2.46, +2.58 and +3.34), Mo +6.19 (principal values +5.40, +5.65 and +7.53), O1 −2.13 (principal values −4.11, −1.33 and −0.94), O2 −2.37 (principal values −3.99, −2.14 and −0.97).", "Static permittivity, with the ions free and the cell held: 12.4 along b, and from 16.7 to 20.5 in the plane of a and c, with a mean of 16.5. Of the 11.1 that the ions add to the mean, 1.89 comes from the vibration at 279 cm⁻¹ (kinetic energy 83% O), 1.70 from that at 206 cm⁻¹ (57% Mn and 39% O) and 1.66 from that at 141 cm⁻¹ (59% O and 35% Mn). The polar vibrations' mean frequency, weighted by what each adds and taken over inverse squares, is 230 cm⁻¹.", "Optical vibrations at Γ, without the longitudinal shift, run from 102 to 886 cm⁻¹, and number 33. The lowest one's kinetic energy is 65% Mo, 21% Mn and 14% O, and the highest one's 92% O. With the field that a long polar wave brings, the highest frequency in any direction is 919 cm⁻¹, and that vibration's kinetic energy is 79% O and 21% Mo."], "on_the_method": {"caveats": ["D3's coefficients change steeply with this crystal's size, which may have given it a false cell, energy, modulus or magnetic order."]}}, "run_times": {"this_calculation": ["Our DFT code, HSE06+D3 DFPT Γ-point phonons with their ground state (24 atoms, 18 k-points, spin-polarised): 1.8 h on 32 vCPUs (Intel Xeon).", "Our DFT code, HSE06 single point (24 atoms, 18 k-points, spin-polarised): 56 s on 16 vCPUs (AMD EPYC).", "Our DFT code, HSE06 DFPT permittivity and Born charges with their ground state (24 atoms, 18 k-points, spin-polarised): 6.8 min on 32 vCPUs (AMD EPYC).", "Together these used 61 vCPU-hours."]}}